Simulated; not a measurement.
{"formula": "Ta3Zn3N", "space_group": "Fd-3m", "property": "vacancy", "of": {"defect": "N vacancy", "charge": 0}, "method": {"name": "r²SCAN supercell, relaxed in a fixed cell", "program": "dft", "known_error": "In 25 pure metals the vacancy's energy was 0.3 eV from the measured one on average and up to 1.1 eV off; no alloy or metallic compound was checked, and of magnetic compounds only two oxides, whose O vacancies were 0.3 and 0.9 eV too high."}, "notes": ["It is in a supercell of 56 atoms that repeats every 8.2 Å.", "In the compound the chemical potential of N is at most its element's, and wherever it is lower, the vacancy costs less by as much.", "The values leave out spin–orbit coupling."], "structure": {"origin_choice": 2, "cell": {"a": 11.567}, "sites": [["Ta", "48f", 0.4428, 0.125, 0.125], ["Zn", "16c", 0, 0, 0], ["Zn", "32e", 0.2072, 0.2072, 0.2072], ["N", "16d", 0.5, 0.5, 0.5]], "relaxed_in": "r²SCAN", "starting_structure": "a calculated one from the Alexandria database"}, "values": {"formation_energy_with_its_atom_put_in_its_element_eV": 3.14, "the_same_with_no_atom_moved_eV": 3.33, "element_as": "N₂ molecules", "change_of_net_moment_muB": 0.0}, "ground_state": {"method": "r²SCAN", "program": "dft", "energy_above_hull_meV_per_atom": 0, "magnetic_order": "none"}, "notes_on_the_results": {"notes": ["Relaxing moves the nearest atoms: 6 Ta by 0.05 Å inwards.", "A learned potential (PET-OMat) gave DFT its first guess, and found no other low minimum by pushing the atoms around this vacancy."]}, "run_times": {"this_property": ["The learned potential PET-OMat, relaxations of a supercell with a vacancy (55 atoms, 1 defect position): 47 s on 16 vCPUs (AMD EPYC).", "r²SCAN relaxation in a fixed cell, 2 runs (25 k-points): 28 s (56 atoms, 4 steps) and 53 s (55 atoms, 5 steps) on 16 vCPUs (Intel Xeon).", "r²SCAN single point, 3 runs (55 atoms): from 51 s (25 k-points, spin-polarised) to 1.8 min (196 k-points) on 16 vCPUs (Intel Xeon), summing to 3.5 min.", "r²SCAN single point (28 atoms, 392 k-points): 7 s on one H100 GPU.", "r²SCAN single point, 2 runs: 13 s (28 atoms, 50 k-points) and 40 s (55 atoms, 25 k-points) on 4 vCPUs (Intel Xeon 6975P-C).", "Together these used 94 vCPU-minutes and 7 s of an H100.", "Its runs, timed or not, include those on the perfect crystal, but not any shared ones behind its element's energy."]}}